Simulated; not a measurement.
{"formula": "PdGeO4", "space_group": "C2/m", "property": "point defect", "of": {"defect": "As on Ge's site"}, "method": {"name": "r²SCAN+rVV10 supercell at one k-point, searched from several starting structures in PBEsol, corrected for its size, and set against HSE06's band edges", "program": "VASP 6.6.1, with our DFT code for the band edges and the permittivity, and pydefect 0.10.1 for the correction"}, "notes": ["Charges from +1 to −1 were calculated, in a supercell of 72 atoms whose images lie 9.9 Å apart. There, at one mean-value k-point, away from Γ, VASP relaxed ten defect structures with PBEsol, and then, with r²SCAN+rVV10, the best at each charge that the defect held. A relaxation stops, often at its first step in the second functional, once it is predicted to gain under 4 meV more in the first or 8 meV in the second, and that gain is counted. One that runs out of steps may have up to 50 meV left. The size correction (after Kumagai and Oba) uses a static permittivity of 3.7 to 14.9 by axis.", "Only the nearest neighbours are listed, so longer bonds may be left out. In such a compound of Pd, HSE06's gap may be too wide as well as too narrow, and the levels' depths err with it. The edges' error also passes into the formation energies of charged states, and of those with a shallow or localised carrier.", "The remaining notes are on the crystal's structure and ground state.", "In our tests on compounds of Rh, Ir, Pd, Pt or Au with oxygen or a halogen, the gap in r²SCAN+rVV10 was typically 30 to 50% narrower than HSE06's, which may itself be too wide."], "caution": "Some of these results are doubtful; see the notes after them.", "values": {"host_band_gap_eV": 3.11, "stable_charges": [1, 0], "further_charges_may_be_stable": true, "transition_levels": [{"charges": "+1/0", "above_valence_band_eV": 2.08, "below_conduction_band_eV": 1.04, "kind": "electron localised at the defect"}], "formation_energy_with_fermi_level_at_valence_band_top_eV": {"+1": -1.93, "0": 0.14}, "formation_energy_with_fermi_level_in_mid_gap_eV": -0.38, "growth_for_these_energies": {"chemical_potentials_from_elements_at_0_K_eV": {"As": -3.91, "Ge": -5.17}, "in_equilibrium_with": ["the phases into which the crystal would decompose, in its place", "solid GeO₂ from the Materials Project", "solid PdO₂ (structure by analogy)", "solid Pd₂O₃ from OQMD", "solid PdAs₂O₆ from the Materials Project"]}, "unpaired_electrons": {"+1": 0, "0": 1}, "capture_of_a_carrier": {"charge_before": 0, "captures": "hole", "zero_phonon_line_eV": 2.08, "relaxation_energy_eV": 0.69, "mean_phonon_energy_meV": 58, "huang_rhys_factor": 12.0, "classical_barrier_to_nonradiative_capture_eV": 0.69, "emission_peak_if_radiative_eV": 1.38, "emission_width_at_300_K_eV": 0.52}}, "structure": {"cell": {"a": 8.943, "b": 2.937, "c": 5.132, "beta": 101}, "sites": [["Pd", "2a", 0, 0, 0], ["Ge", "2d", 0, 0.5, 0.5], ["O", "4i", 0.1097, 0, 0.3792], ["O", "4i", 0.3891, 0, 0.1441]], "relaxed_in": "r²SCAN+rVV10", "starting_structure": "a calculated one from the Alexandria database"}, "ground_state": {"method": "r²SCAN+rVV10", "program": "our DFT code", "energy_above_hull_meV_per_atom": 95, "magnetic_order": "none"}, "notes_on_the_results": {"notes": ["Aligned by the mean electrostatic potential, HSE06's valence-band top lies 0.95 eV below r²SCAN+rVV10's, and its conduction-band bottom 0.36 eV above r²SCAN+rVV10's, whose gap is 1.79 eV with the supercell's settings. Unless it is said below, a deep level stays put while those edges move, so its depth changes by that edge's shift.", "At the level (+1/0) the electron is localised on a single Pd (one with 6 O neighbours). Its energy is taken from the orbital that it fills, in the distorted cell with that orbital empty, since r²SCAN would spread it out, and moves with the conduction-band bottom from r²SCAN to HSE06. It isn't known whether the defect can turn negative, since no starting structure put a second electron into the first one's distortion.", "At a charge of +1, it has 6 O at 1.88 Å, where Ge had 6 O at 1.90 to 1.93 Å. At a charge of 0 the defect has the localised electron. 48% of its orbital is on one Pd, with 30% in all on two O nearby. The Pd's 6 bonds to O, of 1.98 to 2.02 Å, lengthen by between 0.00 and 0.19 Å.", "By these energies the crystal can't form from O₂ at 1000 K and 1 bar (−1.10 eV for O), so, of the growths that its competing phases allow, the one that needs the least of that gas is taken, whether or not it is the best. These energies put the crystal 95 meV per atom above its competing phases of other formulas, so it is taken as level with them, which narrows the chemical potentials' range or fixes them.", "At a charge of 0 the defect can capture a hole from the valence-band top, which frees 2.08 eV. The atoms then move, by 1.4 amu^½ Å in mass-weighted distance, and give 0.69 eV to phonons, so the emission peaks at 1.38 eV. Of that relaxation, 0.15 eV is the correction for the cell's size, mostly for the ions' polarisation beyond it. The motion and its forces are only those within the cell. By the forces that set off that motion, the phonons' mean energy is 58 meV, and so the Huang–Rhys factor is 12. That makes the band 0.47 eV wide at half its height in the cold, and 0.52 eV at 300 K. The two states' parabolas cross 0.69 eV up, which is the classical barrier to capture without light. Any error in HSE06's gap passes into these energies. Stiff modes rule the phonons' mean energy, so the Huang–Rhys factor is a lower bound. In our tests in GaN, this method's emission peaks were 0.15 to 0.9 eV too low.", "At a charge of −1 the extra electrons spread widely from each of the search's usual starting structures that settled in PBEsol, whose conduction band lies too low. So four distorted starting structures were relaxed again at a k-point where that band lies 0.10 eV higher. None gave a settled structure with those electrons localised in the gap. A DX centre isn't ruled out.", "By this method an electron also traps itself in the perfect crystal, by 0.22 eV, so no more than the rest of its depth binds it to the defect.", "With the Fermi level less than 1.93 eV above the valence-band top its energy is below zero, so it would form until it had pushed the Fermi level back. No growth is in equilibrium with so unstable a crystal. Its own atoms' chemical potentials are on average 0.09 eV higher than those that are used, and one element's may be many times that, which would shift the formation energies, but not the levels."], "on_the_method": {"known_error": "Twenty donors' levels were 0.15 eV from measured ones on average, but the seven deeper than 0.1 eV were 0.4 off and the worst 1.4; formation energies were 0.5 eV off for Schottky and Frenkel pairs, nearly all in halides, and a like calculation of neutral oxygen vacancies was 0.8 eV off."}}, "run_times": {"this_property": ["Our DFT code, r²SCAN single point, 2 runs (6 atoms): 5 s (128 k-points) and 9 s (648 k-points) on 4 vCPUs (AMD EPYC).", "Our DFT code, r²SCAN single point with band energies, 3 runs (6 atoms, 128 k-points): from 6 s (bands at 45 k-points) to 8 s (bands at 235 k-points) on 4 vCPUs (AMD EPYC), summing to 20 s.", "Our DFT code, HSE06 single point with band energies (6 atoms, 128 k-points, bands at 4 k-points): 43 s on 16 vCPUs (AMD EPYC).", "Our DFT code, r²SCAN single point with band energies (6 atoms, 288 k-points, bands at 4 k-points): 7 s on 4 vCPUs (AMD EPYC).", "Our DFT code, r²SCAN DFPT Γ-point phonons, permittivity and Born charges with their ground state (6 atoms, 240 k-points, further k-points of its own for the field's response): 17 s on 16 vCPUs (AMD EPYC).", "pydefect, finite-size charge corrections, 14 runs: 2 to 3 s each on 4 vCPUs, summing to 35 s.", "Its runs, timed or not, include those on the perfect crystal, and any on an element, but not those behind its hull of competing phases."]}}